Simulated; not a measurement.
{"formula": "Ca3GeCl8", "space_group": "R-3m", "property": "electric field gradients and quadrupole couplings", "method": {"name": "r²SCAN+rVV10", "program": "dft", "known_error": "In our tests on 74 crystals, 83 quadrupole couplings of various elements lay typically 10% from the measured ones, and within 25% four times in five, though small ones can be far off."}, "notes": ["The gradients are for atoms at rest. Vzz is the tensor's principal value of largest size. A coupling is the size of eQVzz/h, for the isotope's tabulated quadrupole moment Q (Stone, IAEA, INDC(NDS)-0833, 2021). A site's number counts its element's sites in the structure's order.", "The remaining notes are on the crystal's structure and ground state.", "The gap of a halide in r²SCAN+rVV10 is typically 25 to 35% too narrow, by our tests."], "structure": {"cell": {"a": 8.103, "c": 16.988}, "sites": [["Ca", "9d", 0.5, 0, 0.5], ["Ge", "3b", 0, 0, 0.5], ["Cl", "6c", 0, 0, 0.2485], ["Cl", "18h", 0.1637, 0.8363, 0.5823]], "relaxed_in": "r²SCAN+rVV10", "starting_structure": "a calculated one from the Alexandria database"}, "values": {"sites": {"Ca": {"Vzz_1e21_V_per_m2": 1.55, "asymmetry": 0.05, "isotope": "43Ca", "quadrupole_coupling_size_MHz": 1.53, "highest_NQR_line_MHz": 0.327}, "Ge": {"Vzz_1e21_V_per_m2": 1.57, "asymmetry": 0.0, "isotope": "73Ge", "quadrupole_coupling_size_MHz": 7.44, "highest_NQR_line_MHz": 1.24}, "Cl1": {"Vzz_1e21_V_per_m2": -1.53, "asymmetry": 0.0, "Vzz_axis": "along c", "isotope": "35Cl", "quadrupole_coupling_size_MHz": 3.01, "highest_NQR_line_MHz": 1.51}, "Cl2": {"Vzz_1e21_V_per_m2": 5.11, "asymmetry": 0.35, "Vzz_axis": "towards a neighbouring Ge", "isotope": "35Cl", "quadrupole_coupling_size_MHz": 10.1, "highest_NQR_line_MHz": 5.15}}}, "ground_state": {"method": "r²SCAN+rVV10", "program": "dft", "energy_above_hull_meV_per_atom": 43, "magnetic_order": "none"}, "notes_on_the_results": {"notes": ["By Löwdin's projections, Cl1's p orbital along the axis of Vzz holds 1.86 electrons, and the two across it 1.84 each on average; Cl2's p orbital along the axis of Vzz holds 1.75 electrons, and the two across it 1.86 each on average. These counts move charge from anions to cations, so they compare only between sites with like neighbours, and to about 0.03 electron. In our tests an imbalance of under 0.2 electron followed the gradient poorly."]}, "run_times": {"this_property": ["r²SCAN+rVV10 single point with electric field gradients (12 atoms, 5×5×5 k-mesh): 22 s on 4 vCPUs (Intel Xeon).", "r²SCAN+rVV10 single point (12 atoms, 5×5×5 k-mesh): 25 s on 4 vCPUs (Intel Xeon).", "Together these used 3.1 vCPU-minutes."]}}